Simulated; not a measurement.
{"formula": "SrB4Se7", "space_group": "Pmn2_1", "property": "electric field gradients and quadrupole couplings", "method": {"name": "r²SCAN", "program": "dft", "known_error": "In our tests on 74 crystals, 83 quadrupole couplings of various elements lay typically 10% from the measured ones, and within 25% four times in five, though small ones can be far off."}, "notes": ["The gradients are for atoms at rest. Vzz is the tensor's principal value of largest size. A coupling is the size of eQVzz/h, for the isotope's tabulated quadrupole moment Q (Stone, IAEA, INDC(NDS)-0833, 2021). A site's number counts its element's sites in the structure's order.", "The remaining notes are on the crystal's structure and ground state.", "The gap in r²SCAN is typically 20 to 30% too narrow, by our tests."], "caution": "Some of these results are doubtful; see the notes after them.", "values": {"sites": {"Sr": {"Vzz_1e21_V_per_m2": 1.14, "asymmetry": 0.78, "isotope": "87Sr", "quadrupole_coupling_size_MHz": 8.38, "highest_NQR_line_MHz": 1.32}, "B1": {"Vzz_1e21_V_per_m2": 0.38, "asymmetry": 0.28, "Vzz_axis": "towards a neighbouring Se", "isotope": "11B", "quadrupole_coupling_size_MHz": 0.377, "highest_NQR_line_MHz": 0.191}, "B2": {"Vzz_1e21_V_per_m2": 0.61, "asymmetry": 0.97, "isotope": "11B", "quadrupole_coupling_size_MHz": 0.6, "highest_NQR_line_MHz": 0.344}, "Se1": {"Vzz_1e21_V_per_m2": -34.7, "asymmetry": 0.73}, "Se2": {"Vzz_1e21_V_per_m2": -29.1, "asymmetry": 0.84}, "Se3": {"Vzz_1e21_V_per_m2": -30.0, "asymmetry": 0.82}, "Se4": {"Vzz_1e21_V_per_m2": -28.5, "asymmetry": 0.11}}}, "structure": {"cell": {"a": 14.033, "b": 5.852, "c": 5.651}, "sites": [["Sr", "2a", 0, 0.1827, 0], ["B", "4b", 0.1233, 0.6714, 0.3866], ["B", "4b", 0.2479, 0.1746, 0.404], ["Se", "2a", 0, 0.8257, 0.5067], ["Se", "4b", 0.1227, 0.3334, 0.483], ["Se", "4b", 0.1237, 0.7122, 0.024], ["Se", "4b", 0.2429, 0.8363, 0.524]], "relaxed_in": "r²SCAN", "starting_structure": "a calculated one from the Alexandria database"}, "ground_state": {"method": "r²SCAN", "program": "dft", "energy_above_hull_meV_per_atom": 40, "magnetic_order": "none"}, "notes_on_the_results": {"notes": ["By Löwdin's projections, B1's p orbital along the axis of Vzz holds 0.77 electrons, and the two across it 0.81 each on average; B2's p orbital along the axis of Vzz holds 0.75 electrons, and the two across it 0.81 each on average. These counts move charge from anions to cations, so they compare only between sites with like neighbours, and to about 0.03 electron. In our tests an imbalance of under 0.2 electron followed the gradient poorly.", "Where the asymmetry is near 1, Vzz's sign and axis say little."]}, "run_times": {"this_property": ["r²SCAN single point with electric field gradients (24 atoms, 80 k-points): 61 s on 4 vCPUs (AMD EPYC).", "r²SCAN single point (24 atoms, 80 k-points): 83 s on 4 vCPUs (AMD EPYC).", "Together these used 9.6 vCPU-minutes."]}}